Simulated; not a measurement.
{"formula": "MgIrO4", "space_group": "P2_1/c", "property": "plasma frequency and Fermi velocity", "method": {"name": "r²SCAN", "program": "The DFT code and BoltzTraP2 26.3.1", "known_error": "In our tests on 28 metals, its plasma frequencies missed the measured ones by 13% in the median and were mostly too high, most of all in the magnets Fe and FeSn, at 1.7 and 2.6 times the measured."}, "notes": ["BoltzTraP2 interpolated the bands from 13358 irreducible k-points. The sums over the Fermi surface are at 300 K, without spin–orbit coupling. The plasma frequency is Drude's, unscreened. All electrons are taken to have one mean free path λ, which isn't calculated. Correlations that make electrons heavier are left out.", "These are the figures of the magnetic order that is given, and can change much with that order.", "The remaining notes are on the crystal's structure and ground state.", "Without a U, r²SCAN can turn an insulating oxide or halide with moments into a metal.", "The magnetic orders were compared without spin–orbit coupling, which is strong on Ir, and can change which is lowest.", "r²SCAN can give a metal moments that are too large, or that the real one lacks, and can choose the wrong order."], "caution": "Some of these results are doubtful; see the notes after them.", "values": {"plasma_frequency_eV": 0.82, "rms_fermi_velocity_1e5_m_per_s": 1.83, "resistivity_times_mean_free_path_1e-16_ohm_m2": 156, "lowest_plasma_frequency_eV": 0.25, "highest_plasma_frequency_eV": 1.1, "resistivity_times_mean_free_path_along_best_axis_1e-16_ohm_m2": 90.1, "resistivity_times_mean_free_path_along_worst_axis_1e-16_ohm_m2": 863}, "structure": {"cell": {"a": 5.598, "b": 4.62, "c": 5.443, "beta": 112.76}, "sites": [["Mg", "2a", 0, 0, 0], ["Ir", "2d", 0.5, 0, 0.5], ["O", "4e", 0.1793, 0.1867, 0.3731], ["O", "4e", 0.3561, 0.7096, 0.664]], "relaxed_in": "r²SCAN", "starting_structure": "a calculated one from the Open Quantum Materials Database"}, "ground_state": {"method": "r²SCAN", "program": "dft", "energy_above_hull_meV_per_atom": 53, "magnetic_order": "antiferromagnetic"}, "notes_on_the_results": {"notes": ["The plasma frequency is 1.10 eV along b, 0.85 at 2° from c and 0.25 at 2° from the normal to the bc plane, with a root mean square of 0.82. On their own k-mesh, these sums have 0.082 states per eV and atom at the Fermi level.", "The resistivity times λ is 90.1 × 10⁻¹⁶ Ω m² along b, 142 at 2° from c and 863 at 2° from the normal to the bc plane, with a harmonic mean of 156.", "In this method it has few carriers, whose number rests on a slight overlap of the bands, so these figures are only rough.", "The remaining notes are on the crystal's structure and ground state.", "Spin–orbit coupling takes the ground state's density of states at the Fermi level from 0.10 to 0.13 per eV per atom."]}, "run_times": {"this_property": ["r²SCAN single point with band energies, 47 runs (24 atoms, 360 k-points, spin-polarised): from 26 s (bands at 95 k-points) to 92 s (bands at 531 k-points) on 16 vCPUs (AMD EPYC), summing to 60 min.", "BoltzTraP2, band interpolation and Boltzmann transport, 4 runs (24 atoms): from 4 s (12 bands, 95 irreducible k-points) to 16 s (14 bands, 1,719 irreducible k-points) on 4 vCPUs, summing to 30 s.", "BoltzTraP2, band interpolation and Boltzmann transport, 2 runs (24 atoms, 14 bands): 61 s (4,774 irreducible k-points) and 9.5 min (13,358 irreducible k-points) on 32 vCPUs (AMD EPYC).", "Together these used 22 vCPU-hours."]}}